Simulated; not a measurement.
{"formula": "K2SnCl4·H2O", "space_group": "Pnma", "property": "band gap under pressure", "method": {"name": "r²SCAN, from cells of slightly less and more volume with the shape and atoms relaxed, at 0 K", "program": "dft", "known_error": "In our tests of r²SCAN on nine mostly stiff crystals without moments, the gap's dE/d ln V was on average 1.0 eV from the measured one and its dE/dP 7 meV per GPa, though a soft crystal's error per GPa can be many times that."}, "notes": ["The slopes leave out spin–orbit coupling, which can change them.", "The remaining notes are on the crystal's structure and ground state.", "The gap in r²SCAN is typically 20 to 30% too narrow, by our tests."], "caution": "Some of these results are doubtful; see the notes after them.", "values": {"gap_slope_with_pressure_meV_per_GPa": -110, "gap_slope_with_log_volume_eV": 1.39, "least_direct_gap_slope_with_log_volume_eV": null, "hydrostatic_bulk_modulus_GPa": 12.6}, "structure": {"cell": {"a": 11.996, "b": 9.142, "c": 8.309}, "sites": [["K", "8d", 0.1856, 0.0189, 0.1411], ["Sn", "4c", 0.012, 0.25, 0.4923], ["O", "4c", 0.0434, 0.25, 0.0568], ["H", "4c", 0.0482, 0.25, 0.9405], ["H", "4c", 0.4639, 0.25, 0.4201], ["Cl", "4c", 0.27, 0.25, 0.4088], ["Cl", "4c", 0.3068, 0.25, 0.9024], ["Cl", "8d", 0.0564, 0.0544, 0.7062]], "relaxed_in": "r²SCAN", "starting_structure": "a measured one from the Crystallography Open Database"}, "ground_state": {"method": "r²SCAN", "program": "dft", "energy_above_hull_meV_per_atom": 0, "band_gap_eV": 4.15, "band_gap_with_spin_orbit_eV": 4.09, "magnetic_order": "none"}, "notes_on_the_results": {"notes": ["With 2% less and more volume (steps of 0.02 in ln V), and the shape and atoms relaxed, the pressure changes by +0.26 and −0.24 GPa, which is a bulk modulus of 12.6 GPa. Each 1% of volume changes a by 0.26%, b by 0.06% and c by 0.68%.", "The r²SCAN gap changes by −30 meV when squeezed and by +26 meV when stretched, so dE/d ln V is 1.39 eV and dE/dP is −110.4 meV per GPa.", "The least direct gap changes by −40 meV when squeezed and by +31 meV when stretched. Those make no single slope. The squeezed side alone gives a dE/d ln V of 1.98 eV and the stretched side 1.56, and neither counts as a result."]}, "run_times": {"this_property": ["r²SCAN relaxation in a fixed cell, 6 runs (40 atoms, 54 k-points): from 38 s (3 steps) to 71 s (7 steps) on 16 vCPUs (AMD EPYC), summing to 5.8 min.", "r²SCAN single point with band energies, 3 runs (40 atoms, 18 k-points, bands at 23 k-points): 23 to 24 s each on 16 vCPUs (AMD EPYC), summing to 71 s.", "Together these used 1.9 vCPU-hours."]}}